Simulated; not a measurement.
{"material": "amorphous SiO₂/largely crystalline HfO₂ with an oxide layer of 50% B and 50% Sr", "family": "dipole layers between amorphous silica and largely crystalline hafnia", "design": {"dopant": "B", "codopant": "Sr", "share": 50}, "added_cations_1e14_per_cm2": {"B": 3.63, "Sr": 3.63}, "method": "Learned potentials made this structure. NEP89 quenched the two films, and PET-MAD relaxed them, and then, with every mass set to 25 u, melted the middle of the stack at 5000 K, held it at 3200 K for 4.5 ps, cooled it to 1400 K in 9 ps and then to 100 K, and relaxed it. r²SCAN at 500 eV (PAW, Γ point, dipole correction) then relaxed it for up to 12 steps, towards 0.12 eV/Å. Atoms tagged 0 stayed where the potentials put them, and those tagged 2 moved as one body. The undoped stacks' and crystalline oxides' values were calculated beforehand in the DFT code, with the same PAW files. A threshold shift is the vacuum step of a blank, which is the same stack with a layer of HfO₂, less this stack's.", "check_against_measurements": "This method missed its check: for six elements, differences between mean shifts were 0.32 V off, where 0.25 was allowed and predicting no change gives 0.44. That supports a large change's direction, and not its size. The other quantities are unchecked. No measured shift was compared for B. Measured with Sr alone, in other stacks: the most negative of five caps of unknown dose (Kirsch et al., Applied Physics Letters, 2008), whose shifts were 0.25 to 0.6 V in size (Sivasubramani et al., VLSI Symposium 2007).", "limits": "There is no silicon channel, gate metal or fixed charge, and the layer was put at the interface by hand. The potentials have no explicit long-range electrostatics. PET-MAD's energies favour large dipoles more than r²SCAN's do, so it probably exaggerates differences between layers. The slab's free faces can set its gap. The melt's height is fixed by an assumed volume for each oxide, which the added thickness mostly repeats.", "note": "This is one small glass. Its step scatters from glass to glass by 0.6 to 1.2 V, depending on the layer, so only the mean of many is a prediction. A state's shares are as the DFT code divides it among the atoms, and another division would give other shares.", "zero_of_the_shifts": "The blank only adds HfO₂ to HfO₂, which should shift nothing, yet its vacuum step lies 0.26 ± 0.05 V from that of the stack with no layer, for an unknown cause. So the zero of these shifts is unsure by about that much, and those from the blank were mostly more negative than the measured ones.", "threshold_shift_of_all_cells_V": {"mean": -0.779, "standard_error": 0.09, "cells": 127, "mean_from_the_stack_with_no_layer": -0.516}, "r2SCAN": {"vacuum_step_hafnia_less_silica_eV": -0.198, "slab_gap_eV": 4.195, "highest_filled_state_shares": {"O": 0.95, "Si": 0.0, "Hf": 0.04, "B": 0.0, "Sr": 0.0}, "lowest_empty_state_shares": {"O": 0.62, "Si": 0.35, "Hf": 0.01, "B": 0.0, "Sr": 0.01}, "threshold_shift_V": -1.068, "largest_force_left_eV_per_angstrom": 0.114, "dopants": {"B": {"effective_coordination_number": 2.69, "oxygen_bond_angstrom": 1.343, "share_of_its_oxygens_on_Si": 0.09, "share_of_its_oxygens_on_Hf": 0.73}, "Sr": {"effective_coordination_number": 5.02, "oxygen_bond_angstrom": 2.518, "share_of_its_oxygens_on_Si": 0.62, "share_of_its_oxygens_on_Hf": 0.52}}, "Si_O_Si_bridges": 44, "oxygens_on_one_Si": 8, "O_O_bonds": 0}, "structure_from_the_learned_potentials": {"cell_angstrom": [10.5, 10.5, 29.0], "elements": "O O Si O O O O O O Si Si O Si Si Si O O O Si O O O Si O O O Si Si O O Si O O O Si O Si O O Si O O O O O Si O Si O Si Si O O Si Si Si O O O O O Si O O O O Si Si O O O O Hf O O Hf Hf O O Hf O O O Hf O O O O O O O O O Hf O O O Hf Hf O O Hf O Hf O O Hf O Hf O Hf O O O Hf O Hf Hf O O O O O Hf Hf O Hf Hf Hf Hf O O O O O O Hf O O O O Hf O O O O B O O B B B Sr O O Sr O Sr O O O Sr", "tags": "011110111000001011111011111000010110111000100010011000110110111011010101211221211111222112112222112221111222212121111222221121121111112211222222111111111111111111", "positions_angstrom": [[4.499, 5.243, 8.149], [2.15, 2.703, 9.683], [4.982, 2.028, 12.859], [8.868, 6.403, 14.989], [1.888, 8.009, 11.107], [5.368, 9.921, 7.979], [3.968, 0.224, 17.819], [1.51, 4.838, 14.232], [7.921, 9.778, 11.455], [0.792, 3.009, 8.8], [7.914, 2.068, 6.525], [8.447, 5.785, 8.658], [2.76, 0.124, 5.785], [0.438, 2.083, 6.015], [8.379, 8.347, 12.074], [2.792, 8.955, 5.371], [2.085, 3.521, 12.148], [9.983, 8.219, 12.305], [0.946, 4.468, 12.73], [7.994, 7.143, 11.022], [0.62, 5.859, 11.972], [0.823, 3.657, 5.63], [3.482, 8.434, 10.889], [6.314, 0.916, 9.972], [0.889, 6.609, 16.026], [8.232, 1.952, 11.468], [1.932, 6.349, 14.861], [3.788, 9.513, 8.172], [1.086, 4.467, 8.081], [6.609, 2.054, 5.52], [2.963, 7.455, 6.202], [4.244, 7.214, 10.089], [4.731, 3.863, 5.895], [6.08, 0.835, 12.531], [4.617, 5.727, 9.685], [4.02, 1.155, 5.366], [3.06, 3.317, 10.874], [0.183, 0.624, 12.666], [4.178, 8.783, 12.242], [8.201, 5.135, 7.202], [9.337, 1.757, 5.772], [6.716, 5.608, 6.633], [10.052, 3.588, 12.551], [8.079, 3.522, 7.229], [2.84, 0.066, 7.404], [6.01, 0.874, 8.395], [6.175, 5.489, 10.086], [5.057, 2.26, 6.053], [9.622, 5.495, 6.431], [9.212, 3.189, 11.174], [7.168, 0.711, 11.33], [3.342, 8.028, 7.679], [1.396, 0.926, 5.325], [5.08, 5.308, 6.62], [4.86, 6.795, 16.172], [7.744, 5.802, 10.137], [7.493, 1.018, 7.716], [8.395, 8.724, 16.048], [5.9, 3.172, 13.661], [1.676, 6.366, 6.219], [3.627, 4.768, 10.504], [7.774, 7.578, 15.086], [10.05, 2.995, 9.826], [4.261, 6.503, 5.822], [3.465, 9.615, 9.753], [8.32, 4.557, 11.04], [0.707, 5.04, 6.568], [0.919, 7.456, 12.239], [0.707, 1.94, 7.597], [4.339, 2.485, 11.434], [5.08, 1.998, 7.666], [7.601, 8.142, 13.51], [9.034, 4.731, 22.136], [5.675, 2.254, 19.632], [5.424, 3.348, 15.995], [3.783, 2.144, 23.242], [7.283, 2.145, 23.244], [3.953, 1.511, 13.938], [5.532, 6.093, 23.617], [9.67, 5.316, 16.629], [2.132, 9.948, 19.954], [5.531, 4.93, 19.818], [5.39, 7.452, 19.828], [8.559, 9.112, 18.198], [0.279, 8.867, 21.86], [9.036, 3.288, 23.666], [3.782, 8.866, 21.857], [9.036, 3.874, 15.386], [8.003, 5.496, 17.731], [3.787, 6.145, 21.658], [1.993, 7.548, 20.224], [4.812, 8.367, 16.489], [7.277, 8.865, 21.859], [9.027, 9.979, 22.143], [7.281, 6.146, 21.658], [9.028, 0.845, 23.616], [0.376, 5.666, 18.301], [0.06, 6.945, 19.723], [5.53, 9.983, 22.146], [7.287, 3.616, 21.85], [2.032, 3.286, 23.66], [0.338, 0.598, 19.244], [10.428, 3.379, 17.384], [5.603, 3.675, 18.071], [9.244, 4.991, 20.093], [0.283, 6.147, 21.657], [5.535, 4.733, 22.135], [5.532, 0.848, 23.623], [0.28, 7.39, 23.246], [8.978, 10.251, 20.0], [3.781, 7.391, 23.246], [5.149, 10.234, 20.069], [9.027, 8.534, 23.671], [6.964, 10.425, 18.26], [8.873, 2.179, 16.462], [0.093, 8.656, 18.421], [7.21, 6.359, 19.415], [0.281, 2.143, 23.24], [2.031, 6.091, 23.613], [3.785, 3.615, 21.848], [2.031, 0.844, 23.613], [0.279, 0.896, 21.657], [2.132, 4.873, 20.021], [7.582, 1.385, 19.528], [7.278, 7.39, 23.247], [2.818, 10.228, 15.748], [0.369, 3.783, 19.353], [2.031, 9.978, 22.141], [5.332, 9.062, 18.444], [3.767, 6.281, 19.553], [3.331, 8.253, 18.601], [7.46, 2.692, 17.889], [3.791, 2.941, 18.106], [3.537, 6.371, 15.22], [3.789, 0.896, 21.659], [2.031, 8.534, 23.669], [3.791, 1.394, 19.533], [1.703, 2.114, 19.633], [7.278, 0.896, 21.66], [0.283, 3.616, 21.846], [5.528, 8.537, 23.675], [2.035, 4.73, 22.135], [9.031, 6.093, 23.615], [5.534, 3.29, 23.661], [8.703, 7.654, 19.8], [9.474, 0.494, 17.557], [10.48, 1.024, 13.81], [7.22, 1.911, 15.239], [1.601, 0.459, 17.562], [6.182, 2.749, 15.043], [2.806, 0.05, 17.049], [2.451, 8.653, 19.559], [4.682, 9.669, 14.28], [6.96, 7.873, 18.048], [9.517, 2.212, 19.639], [7.784, 4.769, 13.609], [4.74, 5.807, 17.504], [0.521, 9.271, 15.956], [10.331, 1.289, 15.065], [1.639, 7.504, 13.716], [6.305, 6.74, 15.292], [2.848, 2.54, 15.807]]}, "structure_after_r2SCAN": {"cell_angstrom": [10.5, 10.5, 29.0], "elements": "O O Si O O O O O O Si Si O Si Si Si O O O Si O O O Si O O O Si Si O O Si O O O Si O Si O O Si O O O O O Si O Si O Si Si O O Si Si Si O O O O O Si O O O O Si Si O O O O Hf O O Hf Hf O O Hf O O O Hf O O O O O O O O O Hf O O O Hf Hf O O Hf O Hf O O Hf O Hf O Hf O O O Hf O Hf Hf O O O O O Hf Hf O Hf Hf Hf Hf O O O O O O Hf O O O O Hf O O O O B O O B B B Sr O O Sr O Sr O O O Sr", "tags": "011110111000001011111011111000010110111000100010011000110110111011010101211221211111222112112222112221111222212121111222221121121111112211222222111111111111111111", "positions_angstrom": [[4.499, 5.243, 8.149], [2.132, 2.673, 9.656], [4.861, 1.907, 12.798], [8.605, 6.336, 14.861], [1.759, 8.037, 11.063], [5.368, 9.921, 7.979], [3.594, 0.16, 17.648], [1.265, 4.776, 14.187], [7.851, 9.728, 11.378], [0.792, 3.009, 8.8], [7.914, 2.068, 6.525], [8.447, 5.785, 8.658], [2.76, 0.124, 5.785], [0.438, 2.083, 6.015], [8.288, 8.311, 12.036], [2.792, 8.955, 5.371], [2.002, 3.555, 12.1], [9.884, 8.232, 12.331], [0.809, 4.458, 12.652], [8.008, 7.08, 10.998], [0.516, 5.85, 11.874], [0.823, 3.657, 5.63], [3.368, 8.415, 10.872], [6.267, 0.934, 9.963], [0.631, 6.557, 15.946], [8.175, 1.886, 11.457], [1.701, 6.277, 14.82], [3.788, 9.513, 8.172], [1.086, 4.467, 8.081], [6.609, 2.054, 5.52], [2.963, 7.455, 6.202], [4.095, 7.171, 10.08], [4.731, 3.863, 5.895], [5.987, 0.742, 12.488], [4.566, 5.716, 9.688], [4.02, 1.155, 5.366], [3.005, 3.279, 10.867], [0.208, 0.776, 12.5], [4.065, 8.728, 12.228], [8.201, 5.135, 7.202], [9.337, 1.757, 5.772], [6.716, 5.608, 6.633], [9.942, 3.571, 12.494], [8.079, 3.522, 7.229], [2.84, 0.066, 7.404], [6.01, 0.874, 8.395], [6.131, 5.554, 10.081], [5.057, 2.26, 6.053], [9.622, 5.495, 6.431], [9.141, 3.125, 11.131], [7.099, 0.66, 11.318], [3.342, 8.028, 7.679], [1.396, 0.926, 5.325], [5.08, 5.308, 6.62], [4.605, 6.695, 16.053], [7.711, 5.767, 10.11], [7.493, 1.018, 7.716], [8.078, 8.645, 15.946], [5.725, 3.092, 13.576], [1.676, 6.366, 6.219], [3.653, 4.695, 10.51], [7.509, 7.506, 14.968], [10.022, 2.976, 9.798], [4.261, 6.503, 5.822], [3.432, 9.602, 9.742], [8.198, 4.454, 10.951], [0.707, 5.04, 6.568], [0.807, 7.442, 12.194], [0.707, 1.94, 7.597], [4.22, 2.355, 11.381], [5.08, 1.998, 7.666], [7.414, 8.089, 13.398], [8.62, 4.672, 21.977], [5.278, 2.18, 19.49], [5.116, 3.326, 15.862], [3.368, 2.085, 23.082], [6.868, 2.086, 23.084], [3.818, 1.425, 13.874], [5.117, 6.034, 23.457], [9.278, 5.186, 16.492], [1.748, 9.888, 19.79], [5.128, 4.861, 19.696], [4.989, 7.389, 19.686], [8.173, 9.032, 18.083], [-0.136, 8.809, 21.701], [8.621, 3.23, 23.506], [3.368, 8.808, 21.698], [8.526, 3.758, 15.24], [7.626, 5.415, 17.564], [3.372, 6.086, 21.499], [1.6, 7.498, 20.077], [4.476, 8.264, 16.355], [6.862, 8.807, 21.699], [8.613, 9.921, 21.984], [6.866, 6.088, 21.499], [8.614, 0.786, 23.457], [-0.052, 5.574, 18.147], [-0.321, 6.87, 19.569], [5.116, 9.924, 21.987], [6.873, 3.558, 21.691], [1.617, 3.227, 23.5], [-0.048, 0.525, 19.087], [9.998, 3.281, 17.215], [5.246, 3.6, 17.951], [8.811, 4.918, 19.932], [-0.131, 6.088, 21.497], [5.121, 4.674, 21.976], [5.117, 0.789, 23.463], [-0.135, 7.331, 23.087], [8.582, 10.185, 19.852], [3.367, 7.332, 23.087], [4.733, 10.172, 19.91], [8.612, 8.476, 23.511], [6.576, 10.341, 18.124], [8.458, 2.037, 16.301], [-0.28, 8.582, 18.294], [6.828, 6.277, 19.268], [-0.133, 2.085, 23.081], [1.616, 6.032, 23.453], [3.371, 3.556, 21.689], [1.616, 0.786, 23.454], [-0.136, 0.837, 21.498], [1.709, 4.831, 19.859], [7.184, 1.309, 19.386], [6.863, 7.332, 23.088], [2.455, 10.176, 15.575], [-0.054, 3.698, 19.198], [1.616, 9.919, 21.982], [4.944, 8.985, 18.307], [3.368, 6.222, 19.422], [2.927, 8.182, 18.428], [7.087, 2.606, 17.758], [3.426, 2.874, 17.931], [3.307, 6.207, 15.125], [3.374, 0.837, 21.5], [1.616, 8.475, 23.51], [3.4, 1.326, 19.376], [1.299, 2.052, 19.45], [6.864, 0.838, 21.5], [-0.131, 3.557, 21.687], [5.114, 8.479, 23.516], [1.62, 4.671, 21.976], [8.617, 6.034, 23.455], [5.119, 3.232, 23.502], [8.321, 7.572, 19.66], [9.095, 0.403, 17.419], [10.232, 0.966, 13.618], [6.75, 1.652, 15.218], [1.22, 0.372, 17.398], [5.872, 2.644, 14.974], [2.43, -0.008, 16.88], [2.051, 8.593, 19.386], [4.447, 9.62, 14.288], [6.578, 7.793, 17.914], [9.12, 2.135, 19.488], [7.433, 4.792, 13.446], [4.496, 5.729, 17.387], [0.181, 9.158, 15.842], [9.797, 1.07, 14.824], [1.506, 7.441, 13.667], [6.035, 6.686, 15.139], [2.595, 2.502, 15.639]]}, "run_times": ["melt and quench of 2 cells with the learned potential PET-MAD, 64 runs (162 atoms): 2,868 to 6,389 s each on 4 vCPUs (AMD EPYC).", "r²SCAN relaxation, 128 runs (162 atoms): 114 to 1,656 s each on 16 vCPUs (AMD EPYC, Intel Xeon).", "HSE06 single point, 4 runs (162 atoms): 556 to 766 s each on 16 vCPUs (AMD EPYC, Intel Xeon)."]}